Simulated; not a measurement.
{"material": "amorphous Al₀.₉Si₀.₁O₁.₃₃N₀.₁₅ on GaN", "family": "amorphous insulators on GaN and silicon carbide", "design": {"channel": "GaN", "host": "Al", "guest": "Si", "share": 0.1, "nitrogen": 0.1}, "what": "one cell of amorphous Al₀.₉Si₀.₁O₁.₃₃N₀.₁₅", "formula": "Al45N7O67Si5", "method": "Quenched from the melt with the learned potential PET-MAD, which also gave the vibrations, and relaxed with its cell in r²SCAN (our DFT code). The gap with vibrations is from one snapshot, so its difference from the gap at rest is noisy. A gap is at Γ. It passes over one filled level for every 20 anions, and up to as many empty ones that are spread over fewer than ten atoms. Our DFT code is version 0.2.0, and VASP is version 6.6.1, in our patched build r10. PET-MAD gives forces in two ways, as the gradient of its energy and by a quicker direct prediction, which needn't agree with it. This cell was quenched with the gradient, and the glasses in the method's own check against measurements with the direct forces. The optical permittivity is from r²SCAN in VASP.", "check_against_measurements": {"summary": "Barriers for holes were compared with 18 photoemission values from three groups, mostly of simple oxides on GaN. A change of insulator within one group's values was 0.63 eV off, against 1.03 eV for predicting no change, but among the metal oxides alone it was hardly better than predicting no change. Barriers for electrons failed the same check (1.6 eV off, no better than no change), and oxynitrides, the interface's own dipole and the other properties are unchecked.", "properties": {"barrier for holes": {"bar": "missed, with an error in a change of 0.63 eV, where 0.5 was allowed and predicting no change gives 1.03", "least_change_taken_as_resolved": "0.65 eV"}}, "failed": {"barrier for electrons": "an error in a change of 1.63 eV, against a bar of 0.50 and 1.60 for predicting no change"}}, "known_limit": "Against 12 measured cases on GaN and SiC, ten of this method's conduction edges were within about 0.8 eV, as often high as low. MgO's was about 3 eV too low, and that of an oxide of Al and Ti 1.5 eV too high. So a change in the barrier for electrons between insulators was no better than predicting none.", "caveats": ["By our own rule, a cell is partly crystallised if its cations' strongest Bragg peak is over half a perfect crystal's. Glassy ones have 0.15 to 0.4 of it, and some lie between.", "The hybrid's gaps of these glasses can miss those of real films by about 2 eV either way. Silica's is 9.9 eV against a measured 8.9 (Afanas'ev and Stesmans, 2000), and MgO's barriers on GaN are 2.3 eV for holes and 0.1 for electrons, against a measured 1.2 and 2.8 (Supardan and colleagues, 2019)."], "quench_ps": 13.8, "partly_crystallised": false, "density_g_cm3": 2.847, "optical_permittivity_zz": 2.715, "gap_ev": {"r2scan": 4.296, "hse06": 5.342, "dielectric_dependent_pbe0": 7.211, "dielectric_dependent_pbe0_with_vibrations": 6.883}, "cations": {"Al": {"anions_around": 4.422, "median_bond_angstrom": 1.822}, "Si": {"anions_around": 4.0, "median_bond_angstrom": 1.657}}, "largest_force_left_ev_angstrom": 0.047, "structure_from_learned_potential": {"lattice_angstrom": [[11.375, 0.0, 0.0], [0.0, 11.375, 0.0], [0.0, 0.0, 11.375]], "sites_fractional": [["O", 0.1532, 0.6931, 0.2665], ["O", 0.917, 0.8169, 0.38], ["O", 0.1395, 0.4295, 0.2255], ["O", 0.6387, 0.046, 0.6259], ["Al", 0.6695, 0.4838, 0.5265], ["O", 0.9698, 0.4007, 0.0057], ["Al", 0.4949, 0.2979, 0.8246], ["O", 0.9824, 0.174, 0.5879], ["Al", 0.2729, 0.1726, 0.0682], ["O", 0.3074, 0.0128, 0.6783], ["O", 0.4156, 0.6876, 0.3912], ["O", 0.1526, 0.7816, 0.8273], ["Al", 0.1103, 0.6449, 0.7548], ["N", 0.9636, 0.4364, 0.5666], ["Al", 0.564, 0.8006, 0.8713], ["O", 0.5436, 0.3327, 0.9824], ["Al", 0.2886, 0.8064, 0.9115], ["Al", 0.8343, 0.7796, 0.0208], ["Al", 0.2319, 0.9436, 0.5593], ["Al", 0.6019, 0.2268, 0.5904], ["Al", 0.6617, 0.9215, 0.0952], ["Si", 0.6228, 0.1273, 0.272], ["Al", 0.644, 0.4044, 0.2799], ["Al", 0.4026, 0.1233, 0.4327], ["O", 0.2715, 0.7961, 0.0638], ["Al", 0.1276, 0.5549, 0.3193], ["Al", 0.2607, 0.3342, 0.2867], ["O", 0.9578, 0.8343, 0.9608], ["Al", 0.7999, 0.5563, 0.1751], ["O", 0.7702, 0.2973, 0.0328], ["O", 0.3885, 0.8637, 0.2505], ["Al", 0.6362, 0.5415, 0.7885], ["O", 0.7058, 0.4898, 0.9123], ["O", 0.9118, 0.8971, 0.7223], ["Si", 0.6718, 0.3975, 0.0119], ["O", 0.1293, 0.2925, 0.7379], ["Al", 0.9789, 0.935, 0.4439], ["Al", 0.7926, 0.7957, 0.302], ["O", 0.0421, 0.0351, 0.3305], ["O", 0.9076, 0.2523, 0.3804], ["O", 0.0857, 0.018, 0.7937], ["O", 0.5039, 0.4672, 0.7812], ["Al", 0.2208, 0.4529, 0.0851], ["Al", 0.2345, 0.0536, 0.8116], ["N", 0.3185, 0.3163, 0.1332], ["O", 0.8874, 0.3425, 0.7606], ["O", 0.745, 0.432, 0.3997], ["O", 0.8592, 0.0079, 0.5229], ["O", 0.9615, 0.2108, 0.1435], ["O", 0.0785, 0.953, 0.5627], ["O", 0.688, 0.0991, 0.4007], ["Al", 0.9849, 0.5471, 0.9759], ["Al", 0.4302, 0.4149, 0.4448], ["O", 0.2025, 0.4084, 0.9387], ["O", 0.4855, 0.0768, 0.2985], ["N", 0.2771, 0.0171, 0.4197], ["O", 0.6951, 0.8275, 0.9593], ["O", 0.9772, 0.5453, 0.3705], ["N", 0.5042, 0.9237, 0.0634], ["Si", 0.1903, 0.0675, 0.3096], ["O", 0.6234, 0.6334, 0.4955], ["Al", 0.8998, 0.4123, 0.4035], ["Al", 0.4746, 0.2704, 0.1155], ["Al", 0.3799, 0.8532, 0.404], ["O", 0.481, 0.9322, 0.499], ["Al", 0.8903, 0.4945, 0.7082], ["O", 0.3847, 0.5155, 0.5635], ["N", 0.5908, 0.2666, 0.2304], ["Al", 0.0197, 0.8769, 0.8329], ["O", 0.7561, 0.2502, 0.5761], ["O", 0.3441, 0.3368, 0.7739], ["O", 0.3672, 0.2743, 0.3971], ["O", 0.0215, 0.6736, 0.6333], ["N", 0.7419, 0.5425, 0.6635], ["O", 0.61, 0.6952, 0.7659], ["O", 0.4589, 0.1383, 0.8206], ["Si", 0.897, 0.3269, 0.0977], ["O", 0.8667, 0.6272, 0.0543], ["Al", 0.0285, 0.5769, 0.5197], ["Al", 0.3079, 0.6425, 0.5041], ["Al", 0.7807, 0.2362, 0.7345], ["Al", 0.4298, 0.783, 0.1075], ["O", 0.7418, 0.648, 0.2822], ["O", 0.3183, 0.5731, 0.1302], ["O", 0.6659, 0.4765, 0.135], ["Al", 0.0058, 0.3089, 0.6544], ["Al", 0.5891, 0.6837, 0.3449], ["O", 0.23, 0.1814, 0.9114], ["Al", 0.4777, 0.0363, 0.6835], ["O", 0.4297, 0.1311, 0.0531], ["O", 0.515, 0.6802, 0.1943], ["Al", 0.0054, 0.1854, 0.284], ["O", 0.4641, 0.1568, 0.5721], ["O", 0.1726, 0.5791, 0.4701], ["O", 0.5603, 0.3694, 0.5286], ["Al", 0.6349, 0.9442, 0.4851], ["Al", 0.6832, 0.6975, 0.6247], ["O", 0.9847, 0.5649, 0.8216], ["Al", 0.4041, 0.0015, 0.1784], ["O", 0.2831, 0.7987, 0.526], ["N", 0.2475, 0.0575, 0.1752], ["Al", 0.4584, 0.0203, 0.931], ["O", 0.8358, 0.0941, 0.7483], ["O", 0.7864, 0.8437, 0.1549], ["Si", 0.2182, 0.3114, 0.8426], ["O", 0.6836, 0.0546, 0.168], ["Al", 0.9847, 0.0377, 0.6705], ["O", 0.4326, 0.7402, 0.9299], ["O", 0.3098, 0.9613, 0.9073], ["O", 0.6286, 0.2686, 0.7479], ["Al", 0.364, 0.4872, 0.7158], ["O", 0.5226, 0.9334, 0.8043], ["O", 0.117, 0.5888, 0.0379], ["Al", 0.7763, 0.9668, 0.6715], ["Al", 0.4078, 0.5784, 0.259], ["O", 0.3187, 0.4757, 0.342], ["O", 0.2462, 0.5792, 0.7376], ["O", 0.6531, 0.837, 0.3642], ["Al", 0.8424, 0.16, 0.4899], ["O", 0.8683, 0.418, 0.2106], ["O", 0.1547, 0.2145, 0.3209], ["O", 0.7085, 0.8445, 0.5972], ["O", 0.5304, 0.497, 0.3322], ["Al", 0.1976, 0.6821, 0.1262]]}, "structure_after_r2scan": {"lattice_angstrom": [[11.624, 0.079, -0.274], [0.079, 11.342, -0.196], [-0.274, -0.196, 11.181]], "sites_fractional": [["O", 0.1539, 0.7004, 0.267], ["O", 0.9198, 0.8142, 0.3765], ["O", 0.1388, 0.4359, 0.226], ["O", 0.649, 0.0387, 0.6133], ["Al", 0.6748, 0.4735, 0.5284], ["O", 0.9602, 0.4051, 0.0051], ["Al", 0.5008, 0.2917, 0.8144], ["O", 0.9809, 0.1719, 0.5843], ["Al", 0.2712, 0.172, 0.0661], ["O", 0.303, 0.0154, 0.6747], ["O", 0.413, 0.6882, 0.3908], ["O", 0.1501, 0.7819, 0.8377], ["Al", 0.114, 0.6412, 0.7647], ["N", 0.9633, 0.4381, 0.565], ["Al", 0.5614, 0.7988, 0.8703], ["O", 0.5416, 0.3305, 0.9788], ["Al", 0.2909, 0.8053, 0.9112], ["Al", 0.8312, 0.7852, 0.0236], ["Al", 0.2271, 0.9437, 0.5519], ["Al", 0.616, 0.2113, 0.5713], ["Al", 0.6589, 0.9258, 0.1028], ["Si", 0.6143, 0.1422, 0.2805], ["Al", 0.6405, 0.4074, 0.2776], ["Al", 0.3954, 0.1319, 0.4342], ["O", 0.2775, 0.7941, 0.0648], ["Al", 0.1111, 0.5661, 0.313], ["Al", 0.2576, 0.3404, 0.2884], ["O", 0.9467, 0.8345, 0.9544], ["Al", 0.8, 0.5565, 0.1743], ["O", 0.7697, 0.2898, 0.0313], ["O", 0.3968, 0.8685, 0.2543], ["Al", 0.6376, 0.5324, 0.7896], ["O", 0.7061, 0.4794, 0.9154], ["O", 0.9209, 0.8992, 0.7105], ["Si", 0.6696, 0.3892, 0.0118], ["O", 0.1393, 0.2899, 0.7227], ["Al", 0.9775, 0.9402, 0.4344], ["Al", 0.788, 0.7957, 0.3092], ["O", 0.0463, 0.0344, 0.3211], ["O", 0.9084, 0.2526, 0.3763], ["O", 0.0873, 0.0159, 0.7981], ["O", 0.5088, 0.4588, 0.7737], ["Al", 0.2146, 0.454, 0.0838], ["Al", 0.233, 0.0502, 0.8088], ["N", 0.3122, 0.3188, 0.1321], ["O", 0.8998, 0.3415, 0.7634], ["O", 0.7461, 0.4305, 0.3972], ["O", 0.8551, 0.0107, 0.5064], ["O", 0.9651, 0.2113, 0.1372], ["O", 0.0785, 0.9585, 0.5561], ["O", 0.6804, 0.1522, 0.4126], ["Al", 0.9792, 0.5509, 0.9783], ["Al", 0.4334, 0.4177, 0.4489], ["O", 0.1898, 0.4073, 0.9349], ["O", 0.4851, 0.0842, 0.3088], ["N", 0.2785, 0.0188, 0.4184], ["O", 0.6908, 0.8323, 0.9622], ["O", 0.9708, 0.5515, 0.3697], ["N", 0.5042, 0.9266, 0.0675], ["Si", 0.1907, 0.0682, 0.3039], ["O", 0.6279, 0.627, 0.4989], ["Al", 0.8986, 0.4146, 0.396], ["Al", 0.4654, 0.2767, 0.1071], ["Al", 0.3771, 0.8499, 0.4064], ["O", 0.4749, 0.9143, 0.5235], ["Al", 0.8932, 0.49, 0.7097], ["O", 0.383, 0.5201, 0.5677], ["N", 0.5794, 0.2734, 0.2233], ["Al", 0.0188, 0.8762, 0.8335], ["O", 0.7644, 0.2604, 0.5833], ["O", 0.3469, 0.3399, 0.7811], ["O", 0.3594, 0.2801, 0.4043], ["O", 0.0352, 0.6766, 0.6362], ["N", 0.7449, 0.5351, 0.6707], ["O", 0.6082, 0.6863, 0.7697], ["O", 0.4626, 0.1353, 0.818], ["Si", 0.8969, 0.3265, 0.0943], ["O", 0.8638, 0.6313, 0.0575], ["Al", 0.0321, 0.5746, 0.5227], ["Al", 0.3039, 0.6386, 0.491], ["Al", 0.7871, 0.2401, 0.7403], ["Al", 0.4346, 0.7849, 0.1086], ["O", 0.7407, 0.6478, 0.2832], ["O", 0.3131, 0.5727, 0.1296], ["O", 0.669, 0.4737, 0.1355], ["Al", 0.0076, 0.3082, 0.6509], ["Al", 0.5928, 0.6728, 0.3453], ["O", 0.2335, 0.1822, 0.9054], ["Al", 0.4712, 0.03, 0.6789], ["O", 0.4244, 0.1321, 0.0527], ["O", 0.5127, 0.6775, 0.1943], ["Al", 0.0062, 0.1856, 0.2823], ["O", 0.4713, 0.1519, 0.5722], ["O", 0.1694, 0.5724, 0.4648], ["O", 0.5646, 0.3646, 0.5223], ["Al", 0.6223, 0.9126, 0.5088], ["Al", 0.6865, 0.6871, 0.6353], ["O", 0.9851, 0.5683, 0.8226], ["Al", 0.4065, 0.0051, 0.1816], ["O", 0.2754, 0.7973, 0.5164], ["N", 0.251, 0.0576, 0.1716], ["Al", 0.4577, 0.0203, 0.9292], ["O", 0.844, 0.0964, 0.7457], ["O", 0.783, 0.847, 0.1621], ["Si", 0.2221, 0.3118, 0.8372], ["O", 0.6808, 0.055, 0.1904], ["Al", 0.9886, 0.0399, 0.6698], ["O", 0.4341, 0.7414, 0.9286], ["O", 0.3125, 0.9597, 0.9045], ["O", 0.6353, 0.259, 0.7477], ["Al", 0.3655, 0.4891, 0.7212], ["O", 0.5174, 0.9287, 0.7998], ["O", 0.111, 0.5914, 0.0421], ["Al", 0.7872, 0.968, 0.6639], ["Al", 0.4078, 0.5793, 0.2578], ["O", 0.3283, 0.4793, 0.3425], ["O", 0.2498, 0.5774, 0.7561], ["O", 0.6507, 0.8315, 0.3737], ["Al", 0.8392, 0.1674, 0.4857], ["O", 0.8716, 0.4187, 0.2114], ["O", 0.1545, 0.2164, 0.3171], ["O", 0.7148, 0.833, 0.6133], ["O", 0.5344, 0.5046, 0.3302], ["Al", 0.2001, 0.6866, 0.1262]]}, "run_times": ["r²SCAN and HSE06 on the channel's crystal in our DFT code (4 atoms): 11 s on 16 vCPUs (Intel Xeon).", "melt and quench of the insulator on the channel with PET-MAD, 10 runs (303 atoms): 1,442 to 3,400 s each on 16 vCPUs (AMD EPYC).", "r²SCAN relaxation of the stack in our DFT code, 10 runs (393 atoms): 274 to 1,397 s each on 16 vCPUs (AMD EPYC, Intel Xeon).", "melt, quench and vibrations of the glass with PET-MAD, on its energy's gradient, 6 runs (124 atoms): 4,010 to 4,184 s each on 4 vCPUs (AMD EPYC).", "r²SCAN relaxation of the glass in our DFT code, 6 runs (124 atoms): 104 to 525 s each on 16 vCPUs (AMD EPYC, Intel Xeon).", "levels of the glass in our DFT code, once with HSE06 and twice with dielectric-dependent PBE0, 6 runs (124 atoms): 136 to 225 s each on 16 vCPUs (AMD EPYC, Intel Xeon)."]}